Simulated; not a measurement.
{"formula": "Li3AmP2", "space_group": "P-3m1", "property": "Bader charges", "method": {"name": "r²SCAN, with Bader's analysis of the density", "program": "our DFT code", "known_error": "In our tests on over 100 crystals, our DFT code's and VASP's mean charges of an element differed by 0.01 e in the median, and by about 0.3 e at most, in perchlorates, where our DFT code's match a calculation with all the electrons."}, "notes": ["A Bader charge is not an oxidation state: in a salt it's usually smaller, and in an alloy it also counts how the atoms share the space.", "Our own script averages the atoms' charges, and gives any maximum of the density on a bond between two like atoms of a non-metal or metalloid to those atoms.", "Electrons between the atoms, as in an electride, count as an atom's unless the density has a maximum there.", "The values leave out spin–orbit coupling.", "The remaining notes are on the crystal's structure and ground state.", "Nearly all the compounds of Am from which the hull is built are copies of like elements' compounds, so a missing competing phase is likelier than usual.", "A partly filled 5f shell has several states in r²SCAN, and a calculation can end in one that is up to 0.1 eV per atom above the lowest, with another gap and another ranking of the magnetic orders. In our tests, r²SCAN's volumes for metals with moments on americium ran from 4 to 15% too large. In our tests against measurement, r²SCAN bound trivalent americium too weakly, by about 0.8 eV for each Am atom, and tetravalent by 0.4. So it can make americium divalent where it really isn't.", "The ground state's moments on americium are the spins alone, without the orbital moments that spin–orbit coupling brings. In trivalent americium, the usual kind, the orbital moment cancels the spin, so americium may really have no moment.", "DFT can miss strong correlation in the 5f bands of americium, so the real states at the Fermi level may be quite different.", "r²SCAN can give a metal moments that are too large, or that the real one lacks, and can choose the wrong order."], "caution": "The crystal's structure or ground state is in some doubt; see the notes after the results.", "values": {"mean_charges_e": {"Li": 0.85, "Am": 1.44, "P": -2.0}, "mean_basin_volumes_Å3": {"Li": 3.5, "Am": 21.4, "P": 34.1}}, "structure": {"cell": {"a": 4.158, "c": 6.681}, "sites": [["Li", "1a", 0, 0, 0], ["Li", "2d", "1/3", "2/3", 0.1439], ["Am", "1b", 0, 0, 0.5], ["P", "2d", "1/3", "2/3", 0.754]], "relaxed_in": "r²SCAN", "starting_structure": "a guess, made by putting other elements into another crystal's structure, with its cell estimated from like compounds, by learned potentials and a fit to DFT's volumes"}, "ground_state": {"method": "r²SCAN", "program": "our DFT code", "energy_above_hull_meV_per_atom": 0, "magnetic_order": "antiferromagnetic", "kind_of_order_is_decided_in_this_method": false}, "notes_on_the_results": {"notes": ["The remaining notes are on the crystal's structure and ground state.", "The magnetic order is undecided, since the lowest states are too close to rank with confidence."]}, "run_times": {"this_property": ["Our DFT code, r²SCAN single point with Bader charges (12 atoms, 588 k-points, spin-polarised): 11 s on 16 vCPUs (Intel Xeon)."]}}